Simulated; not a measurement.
{"formula": "GaAlS3", "space_group": "Cmc2_1", "property": "spin–orbit splittings at the band edges", "method": {"name": "r²SCAN with spin–orbit coupling", "program": "dft", "known_error": "In our tests on 11 semiconductors with no atom heavier than tellurium, r²SCAN's split-off energies were typically 5% under the measured ones (in Carrier and Wei, arXiv:cond-mat/0403409), while its gaps are usually too narrow, and its spin splittings have had only one test against measurement (Sakano et al., arXiv:1205.3005)."}, "notes": ["The bands, and so the gap, were made self-consistent with spin–orbit coupling, with no atom moved.", "Coordinates of k are in the reciprocal axes of the conventional cell.", "The remaining notes are on the crystal's structure and ground state.", "The gap in r²SCAN+rVV10 is typically 20 to 30% too narrow, by our tests."], "caution": "The crystal's structure or ground state is in some doubt; see the notes after the results.", "values": {"r²SCAN_gap_without_the_coupling_eV": 2.93, "r²SCAN_gap_with_the_coupling_eV": 2.93, "valence_top_at": "near k = (0.05, 0.01, 0)", "conduction_bottom_at": "near k = (0, 1, 0.28)", "valence_spin_splitting_meV": 3, "conduction_spin_splitting_meV": 0}, "structure": {"cell": {"a": 3.599, "b": 18.502, "c": 5.874}, "sites": [["Ga", "4a", 0, 0.1181, 0], ["Al", "4a", 0, 0.3294, 0.0599], ["S", "4a", 0, 0.1112, 0.3766], ["S", "4a", 0, 0.2263, 0.7971], ["S", "4a", 0, 0.4322, 0.3275]], "relaxed_in": "r²SCAN+rVV10", "starting_structure": "a calculated one from the Alexandria database"}, "ground_state": {"method": "r²SCAN+rVV10", "program": "dft", "energy_above_hull_meV_per_atom": 5, "magnetic_order": "none"}, "notes_on_the_results": {"notes": ["Without the coupling, neither edge is a threefold level that lies clear of the other bands, so no split-off energy is given.", "Spins at the valence edge: the band's two branches lie 3.3 meV apart. The edge lies 0.085 Å⁻¹ from Γ, where time reversal makes them meet, and 3.6 meV higher than the band there. That is more than the splitting, so the edge has been moved by something else, and no linear coefficient describes it.", "Spins at the conduction edge: the band's two branches lie within 1 meV of each other. The edge is a valley away from the k-points at which time reversal makes them meet, so it has no linear coefficient.", "The remaining notes are on the crystal's structure and ground state.", "The crystal lies 5 meV per atom above another structure of this formula, one built by analogy with a form of GaCrSe₃, in space group Pnma."]}, "run_times": {"this_property": ["r²SCAN single point, 2 runs (10 atoms): 10 s (60 k-points) and 17 s (240 k-points) on 4 vCPUs (AMD EPYC).", "r²SCAN single point with band energies, 3 runs (10 atoms, 60 k-points): from 10 s (bands at 13 k-points) to 18 s (bands at 63 k-points) on 4 vCPUs (AMD EPYC), summing to 38 s.", "r²SCAN+SOC single point with band energies (10 atoms, 60 k-points, with a search for the band edges over many further k-points): 20 s on 16 vCPUs (AMD EPYC).", "Together these used 9.7 vCPU-minutes."]}}